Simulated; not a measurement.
{"formula": "LuBiO3", "space_group": "C2/c", "property": "spin–orbit splittings at the band edges", "method": {"name": "r²SCAN with spin–orbit coupling", "program": "dft", "known_error": "In our tests on 11 semiconductors with no atom heavier than tellurium, r²SCAN's split-off energies were typically 5% under the measured ones (in Carrier and Wei, arXiv:cond-mat/0403409), while its gaps are usually too narrow, and its spin splittings have had only one test against measurement (Sakano et al., arXiv:1205.3005)."}, "notes": ["The bands, and so the gap, were made self-consistent with spin–orbit coupling, with no atom moved.", "The crystal has an inversion, which with time reversal keeps every level twofold, so no band's spins are split.", "r²SCAN puts lutetium's filled 4f level too high, so it may form the valence top here or mix into it, where a real crystal's doesn't.", "Coordinates of k are in the reciprocal axes of the conventional cell.", "The remaining notes are on the crystal's structure and ground state.", "With spin–orbit coupling a gap in r²SCAN is usually too narrow, so it needn't be nearer the real one than the gap without."], "structure": {"cell": {"a": 10.25, "b": 6.096, "c": 10.459, "beta": 108.45}, "sites": [["Lu", "4c", 0.25, 0.25, 0], ["Lu", "4e", 0, 0.2497, 0.25], ["Bi", "8f", 0.1362, 0.1689, 0.6347], ["O", "8f", 0.0774, 0.1713, 0.0792], ["O", "8f", 0.1489, 0.0356, 0.8274], ["O", "8f", 0.1673, 0.4593, 0.368]], "relaxed_in": "r²SCAN", "starting_structure": "a calculated one from the Alexandria database"}, "values": {"r²SCAN_gap_without_the_coupling_eV": 3.33, "r²SCAN_gap_with_the_coupling_eV": 3.02, "valence_top_at": "near k = (0.67, 0, −0.5)", "conduction_bottom_at": "zone-boundary point k = (1, 0, 0)", "valence_spin_splitting_meV": 0, "valence_spin_splitting_coefficient_α_eV_Å": 0, "conduction_spin_splitting_meV": 0, "conduction_spin_splitting_coefficient_α_eV_Å": 0}, "ground_state": {"method": "r²SCAN", "program": "dft", "energy_above_hull_meV_per_atom": 31, "magnetic_order": "none"}, "notes_on_the_results": {"notes": ["Without the coupling, neither edge is a threefold level that lies clear of the other bands, so no split-off energy is given.", "The remaining notes are on the crystal's structure and ground state.", "The crystal's relaxation began in space group Cc with 20 atoms in the primitive cell, and ended within 0.03 Å of the higher symmetry of space group C2/c.", "Without spin–orbit coupling, a wide gap in r²SCAN of an oxide of Bi is typically within about 10% of the measured edge of absorption."]}, "run_times": {"this_property": ["r²SCAN+SOC single point with band energies (20 atoms, 32 k-points, with a search for the band edges over many further k-points): 42 s on 16 vCPUs (AMD EPYC)."]}}